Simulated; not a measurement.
{"formula": "Y2SiI2", "space_group": "P-3m1", "property": "refractive index and optical absorption", "method": {"name": "r²SCAN+rVV10 by independent particles, moved to HSE06's gap, without excitons, local fields, phonons or spin–orbit coupling", "program": "dft", "known_error": "In our tests on 54 crystals with direct gaps over 1.2 eV, it missed the refractive index measured below the gap by 3% on average, while Abbe numbers were about a quarter too high, and absorption near the edge was often only half the measured."}, "notes": ["Local fields would lower the index and the absorption most for light polarised perpendicular to its layers. In our tests on four layered semiconductors, that index less the one within the layers was 0.2 to 0.6 too high, so a large birefringence may be half the real one, and a small one many times too small or of the wrong sign. If p, d or f levels of I form a band edge, spin–orbit coupling mixes them, which can shrink the spread between polarisations."], "caution": "The crystal's structure or ground state is in some doubt; see the notes after the results.", "values": {"refractive_index_at_long_wavelengths": 3.37, "electronic_permittivity": 11.5, "refractive_index_at_589_nm": 2.35, "refractive_index_at_589_nm_by_polarisation": {"across c": 1.88, "along c": 3.29}, "birefringence_at_long_wavelengths": 0.884, "birefringence_at_589_nm": 1.406, "abbe_number": null, "onset_of_direct_absorption_at_1_per_μm_eV": 0.88, "onset_above_band_gap_eV": 0.46, "onset_of_direct_absorption_at_10_per_μm_eV": 0.95, "direct_absorption_at_589_nm_per_μm": 30, "efficiency_of_an_ideal_solar_cell_0.5_μm_thick_by_direct_absorption_percent": 7.9}, "structure": {"cell": {"a": 4.203, "c": 10.602}, "sites": [["Y", "2d", "1/3", "2/3", 0.1464], ["Si", "1a", 0, 0, 0], ["I", "2d", "1/3", "2/3", 0.6644]], "relaxed_in": "r²SCAN+rVV10", "starting_structure": "a calculated one from the Alexandria database"}, "ground_state": {"method": "r²SCAN+rVV10", "program": "dft", "energy_above_hull_meV_per_atom": 0, "magnetic_order": "none"}, "notes_on_the_results": {"notes": ["Every transition is moved up by 0.25 eV, which makes the least direct gap 0.88 eV, as in HSE06. The band gap in HSE06 is 0.42 eV, and without phonons nothing is absorbed between the two.", "The transition across r²SCAN+rVV10's least direct gap, at M, is allowed: its Kane energy 2|p|²/m is 1.36 eV, as a mean over polarisations (2.0 across c and 0.00 along c).", "Some polarisation reaches 1 per μm at 0.88 eV, and at 1.38 eV all of them do, a spread of 0.50 eV. By axis, it is first reached at 0.88 eV across c and 1.38 eV along c.", "Up to 8 eV, the mean ε₂, smoothed by 0.1 eV, has peaks of 13 at 1.1 eV, 7.5 at 4.4 eV and 8.6 at 6.2 eV.", "Light of 589 nm lies above the direct gap, so the index there is the real part of a complex one, which we haven't tested and which can change fast with the wavelength. The mean index doesn't rise from 656 nm to 486, where it is 2.84 and 2.09, so it has no Abbe number.", "The mean indices, the absorption, its onsets and the efficiency are from n and k averaged over the three principal polarisations, whose permittivities are the eigenvalues of the complex tensor. The electronic permittivity is the mean of those eigenvalues in the static limit, and so needn't be the mean index squared. At 589 nm the three polarisations have indices of 1.88, 1.88 and 3.29, and coefficients 4πk/λ of 39, 39 and 12 per μm. Where the polarisations differ much, a real film or powder can be far from their mean, depending on its grains' size and orientation. Strong transitions at lower photon energies push at least one polarisation's ε₁ near or below zero there. Local fields and those transitions' lifetimes would move and weaken that resonance, so the values at this wavelength are only rough.", "Sunlight (AM1.5G) offers 66.8 mA/cm² above the band gap of 0.42 eV, of which a film 500 nm thick on a mirror, with no reflection at its front, absorbs 52.1 by direct transitions. With only the radiative loss of a perfect absorber with that gap, a film's efficiency would be 7.9%.", "Spin–orbit coupling, which is left out, narrows the band gap by 0.09 eV, but hardly changes the least direct one.", "The onsets share the error of HSE06's gap. In our tests on 27 semiconductors to which it gave under 1 eV, HSE06 missed the measured gap by 0.2 eV on average.", "The remaining notes are on the crystal's structure and ground state.", "In r²SCAN+rVV10, a gap as narrow as this crystal's is often half the real one, or less."]}, "run_times": {"this_property": ["HSE06 single point with band energies, 2 runs (5 atoms, 144 k-points): 12 s (bands at 2 k-points) and 12 s (bands at 6 k-points) on 16 vCPUs (AMD EPYC).", "r²SCAN+rVV10 single point with independent-particle optics (5 atoms, 243 k-points, 69 bands, k·p interpolation between the k-points): 38 s on 4 vCPUs (Intel Xeon).", "r²SCAN+rVV10 single point with independent-particle optics (5 atoms, 243 k-points, 1 k-point for the optics, 19 empty bands): 17 s on 4 vCPUs (Intel Xeon).", "Together these used 10 vCPU-minutes."]}}